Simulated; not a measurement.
{"formula": "RuIr3O8", "space_group": "Immm", "property": "core-level shift in X-ray photoemission", "of": {"line": "O 1s", "reference": "IrO₂, in space group 136"}, "method": {"name": "r²SCAN without spin–orbit coupling, with a core electron lifted to the Fermi level on one atom in a supercell of 48 atoms, and the valence electrons relaxed (ΔSCF). Our own script subtracts the reference crystal's result", "program": "VASP 6.6.1", "known_error": "Our only tests on magnets were ten lines of Fe, Co, Ni, NiO, Co₃Sn₂S₂, CuBi₂O₄ and VN (to which r²SCAN gives moments), of which divalent Cu's lay 1.5 eV below the measured one, and the others from 0.7 below to 0.4 above, while in ionic oxides without moments most lines were about 1 eV too high."}, "notes": ["The spins were started in the crystal's ferromagnetic order. The reference, IrO₂, is calculated with no moments allowed, so any shift includes what the moments themselves do.", "A positive shift is a higher binding energy than the reference's. The initial-state part is from the level's depth in the ground state, and the screening part is positive where the hole is screened less well than in the reference. Satellites, vibrations and surfaces are left out.", "The level's depth is from the crystal's own cell, and the screening part from two runs of the supercell with the same settings, with the hole and without. There the hole's atom is a species of its own, and the others may have softer PAW files.", "The reference was calculated at its measured structure.", "The remaining notes are on the crystal's structure and ground state.", "Without a U, r²SCAN can turn an insulating oxide or halide with moments into a metal.", "The magnetic orders were compared without spin–orbit coupling, which is strong on Ru, and can change which is lowest.", "r²SCAN can give a metal moments that are too large, or that the real one lacks, and can choose the wrong order."], "caution": "Some of these results are doubtful; see the notes after them.", "values": {"binding_energy_shift_eV": null, "counted_from": "the Fermi level", "reference_counted_from": "the Fermi level"}, "structure": {"cell": {"a": 6.301, "b": 6.342, "c": 6.346}, "sites": [["Ru", "2a", 0, 0, 0], ["Ir", "2b", 0, 0.5, 0.5], ["Ir", "4f", 0.2509, 0.5, 0], ["O", "4i", 0, 0, 0.3077], ["O", "4j", 0.5, 0, 0.3081], ["O", "8n", 0.2493, 0.1918, 0]], "relaxed_in": "r²SCAN", "starting_structure": "an ordered model of a disordered alloy, made by putting other elements into a structure from the Materials Project or the Crystallography Open Database and relaxing it with the learned potential PET-OMat"}, "ground_state": {"method": "r²SCAN", "program": "our DFT code", "energy_above_hull_meV_per_atom": 0, "magnetic_order": "ferromagnetic"}, "notes_on_the_results": {"notes": ["Without any hole, VASP's electrons ended with other moments, and so not in the crystal's own state. These numbers are that other state's, and aren't counted as this crystal's values.", "These are the figures that aren't counted. O1: 529.90 eV, which is 0.10 lower than in IrO₂: −0.09 from the level's depth in the ground state, and −0.02 from the screening of the hole. O2: 529.92 eV, which is 0.08 lower than in IrO₂: −0.04 from the level's depth in the ground state, and −0.04 from the screening of the hole. O3: 529.78 eV, which is 0.22 lower than in IrO₂: −0.15 from the level's depth in the ground state, and −0.07 from the screening of the hole. Their mean over the atoms is 529.84 eV, which is 0.16 lower than in IrO₂: −0.11 from the level's depth in the ground state, and −0.05 from the screening of the hole."]}, "run_times": {"this_property": ["VASP, r²SCAN ground state with its core levels, 2 runs: 61 s (6 atoms, 1,408 k-points) and 8.1 min (12 atoms, 9×9×9 k-mesh, spin-polarised) on 16 vCPUs.", "VASP, r²SCAN ΔSCF core-level binding energy from a ground state and a core-hole run, 4 runs (48 atoms): from 15 min (75 k-points) to 24 min (4×4×4 k-mesh, spin-polarised) on 16 vCPUs, summing to 83 min.", "Together these used 25 vCPU-hours.", "Its runs, timed or not, include those on its reference."]}}